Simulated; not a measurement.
{"formula": "Na2Re3S6", "space_group": "C2/c", "property": "Bader charges", "method": {"name": "r²SCAN, with Bader's analysis of the density", "program": "our DFT code", "known_error": "In our tests on over 100 crystals, our DFT code's and VASP's mean charges of an element differed by 0.01 e in the median, and by about 0.3 e at most, in perchlorates, where our DFT code's match a calculation with all the electrons."}, "notes": ["Sites are numbered by element in the order of the structure's list, and are given only where an element's atoms differ by 0.05 e or more.", "A Bader charge is not an oxidation state: in a salt it's usually smaller, and in an alloy it also counts how the atoms share the space.", "Our own script averages the atoms' charges, and gives any maximum of the density on a bond between two like atoms of a non-metal or metalloid to those atoms.", "The values leave out spin–orbit coupling.", "The remaining notes are on the crystal's structure and ground state.", "The gap in r²SCAN is typically 20 to 30% too narrow, by our tests."], "values": {"mean_charges_e": {"Na": 0.88, "Re": 0.99, "S": -0.79}, "charges_of_unlike_sites_e": {"S1": -0.57, "S2": -0.83, "S3": -1.06, "S4": -0.78, "S5": -0.69, "S6": -0.81}, "mean_basin_volumes_Å3": {"Na": 10.3, "Re": 13.3, "S": 26.9}}, "structure": {"cell": {"a": 15.911, "b": 9.674, "c": 11.563, "beta": 93.12}, "sites": [["Na", "4e", 0, 0.089, 0.25], ["Na", "4e", 0, 0.7163, 0.25], ["Na", "8f", 0.1262, 0.2634, 0.0037], ["Re", "8f", 0.1566, 0.3562, 0.468], ["Re", "8f", 0.2024, 0.1075, 0.4118], ["Re", "8f", 0.2021, 0.1798, 0.6299], ["S", "8f", 0.0331, 0.499, 0.4237], ["S", "8f", 0.0727, 0.1553, 0.5081], ["S", "8f", 0.1345, 0.0891, 0.8021], ["S", "8f", 0.1625, 0.2799, 0.2694], ["S", "8f", 0.1628, 0.4129, 0.6695], ["S", "8f", 0.2523, 0.4554, 0.9316]], "relaxed_in": "r²SCAN", "starting_structure": "a measured one from the Crystallography Open Database"}, "ground_state": {"method": "r²SCAN", "program": "our DFT code", "energy_above_hull_meV_per_atom": 0, "magnetic_order": "none"}, "run_times": {"this_property": ["Our DFT code, r²SCAN single point with Bader charges (44 atoms, 48 k-points): 45 s on 16 vCPUs (AMD EPYC)."]}}